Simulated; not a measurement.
{"formula": "NiCuZn2", "space_group": "Pmmn", "property": "plasma frequency and Fermi velocity", "method": {"name": "r²SCAN", "program": "The DFT code and BoltzTraP2 26.3.1", "known_error": "In our tests on 28 metals, its plasma frequencies missed the measured ones by 13% in the median and were mostly too high, most of all in the magnets Fe and FeSn, at 1.7 and 2.6 times the measured."}, "notes": ["BoltzTraP2 interpolated the bands from 888 irreducible k-points. The sums over the Fermi surface are at 300 K, without spin–orbit coupling. The plasma frequency is Drude's, unscreened. All electrons are taken to have one mean free path λ, which isn't calculated. Correlations that make electrons heavier are left out."], "structure": {"origin_choice": 2, "cell": {"a": 4.185, "b": 5.294, "c": 4.329}, "sites": [["Ni", "2a", 0.25, 0.25, 0.1905], ["Cu", "2b", 0.25, 0.75, 0.1838], ["Zn", "4e", 0.25, 0.4997, 0.6935]], "relaxed_in": "r²SCAN", "starting_structure": "a calculated one from the Alexandria database"}, "values": {"plasma_frequency_eV": 6.88, "rms_fermi_velocity_1e5_m_per_s": 7.63, "resistivity_times_mean_free_path_1e-16_ohm_m2": 8.36, "lowest_plasma_frequency_eV": 5.65, "highest_plasma_frequency_eV": 7.72, "resistivity_times_mean_free_path_along_best_axis_1e-16_ohm_m2": 6.84, "resistivity_times_mean_free_path_along_worst_axis_1e-16_ohm_m2": 10.9}, "ground_state": {"method": "r²SCAN", "program": "dft", "energy_above_hull_meV_per_atom": 13, "magnetic_order": "none"}, "notes_on_the_results": {"notes": ["The plasma frequency is 7.72 eV along a, 7.11 along c and 5.65 along b, with a root mean square of 6.88. On their own k-mesh, these sums have 0.37 states per eV and atom at the Fermi level.", "The resistivity times λ is 6.84 × 10⁻¹⁶ Ω m² along a, 8.26 along c and 10.9 along b, with a harmonic mean of 8.36."]}, "run_times": {"this_property": ["r²SCAN single point with band energies (8 atoms, 480 k-points, bands at 140 k-points): 25 s on 4 vCPUs (Intel Xeon).", "r²SCAN single point with band energies, 4 runs (8 atoms, 480 k-points): from 9 s (bands at 360 k-points) to 21 s (bands at 320 k-points) on 16 vCPUs (Intel Xeon), summing to 54 s.", "BoltzTraP2, band interpolation and Boltzmann transport, 3 runs (8 atoms, 6 bands): from 12 s (140 irreducible k-points) to 15 s (888 irreducible k-points) on 4 vCPUs (Intel Xeon), summing to 39 s.", "Together these used 19 vCPU-minutes."]}}